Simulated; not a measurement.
{"formula": "CaRh2As2", "space_group": "P4/nmm", "property": "Bader charges", "method": {"name": "r²SCAN, with Bader's analysis of the density", "program": "our DFT code", "known_error": "In our tests on over 100 crystals, our DFT code's and VASP's mean charges of an element differed by 0.01 e in the median, and by about 0.3 e at most, in perchlorates, where our DFT code's match a calculation with all the electrons."}, "notes": ["Sites are numbered by element in the order of the structure's list, and are given only where an element's atoms differ by 0.05 e or more.", "A Bader charge is not an oxidation state: in a salt it's usually smaller, and in an alloy it also counts how the atoms share the space.", "Our own script averages the atoms' charges, and gives any maximum of the density on a bond between two like atoms of a non-metal or metalloid to those atoms.", "Electrons between the atoms, as in an electride, count as an atom's unless the density has a maximum there."], "structure": {"origin_choice": 2, "cell": {"a": 4.233, "c": 9.987}, "sites": [["Ca", "2c", 0.25, 0.25, 0.257], ["Rh", "2a", 0.75, 0.25, 0], ["Rh", "2c", 0.25, 0.25, 0.6227], ["As", "2b", 0.75, 0.25, 0.5], ["As", "2c", 0.25, 0.25, 0.8651]], "relaxed_in": "r²SCAN", "starting_structure": "a calculated one from the Alexandria database"}, "values": {"mean_charges_e": {"Ca": 1.43, "Rh": -0.47, "As": -0.24}, "charges_of_unlike_sites_e": {"Rh1": -0.35, "Rh2": -0.6, "As1": -0.16, "As2": -0.32}, "mean_basin_volumes_Å3": {"Ca": 13.3, "Rh": 19.4, "As": 18.7}}, "ground_state": {"method": "r²SCAN", "program": "our DFT code", "energy_above_hull_meV_per_atom": 41, "magnetic_order": "none"}, "run_times": {"this_property": ["Our DFT code, r²SCAN single point with Bader charges (10 atoms, 486 k-points): 31 s on 4 vCPUs (AMD EPYC)."]}}